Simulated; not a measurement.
{"formula": "C32H30Cl4N4O4", "space_group": "P-1", "property": "electric field gradients and quadrupole couplings", "method": {"name": "r²SCAN+rVV10", "program": "dft", "known_error": "In our tests on 74 crystals, 83 quadrupole couplings of various elements lay typically 10% from the measured ones, and within 25% four times in five, though small ones can be far off."}, "notes": ["The gradients are for atoms at rest. Vzz is the tensor's principal value of largest size. A coupling is the size of eQVzz/h, for the isotope's tabulated quadrupole moment Q (Stone, IAEA, INDC(NDS)-0833, 2021). A site's number counts its element's sites in the structure's order.", "Our tests had no ²H, and no ¹⁴N in a molecule. Where water or a CH₃, NH₃ or NH₄ group turns, a measured coupling is an average, and can be far smaller.", "The remaining notes are on the crystal's structure and ground state.", "In a crystal of molecules, the gap in r²SCAN+rVV10 was typically 35 to 45% narrower than by G₀W₀ in our tests."], "caution": "Some of these results are doubtful; see the notes after them.", "structure": {"cell": {"a": 7.347, "b": 7.867, "c": 14.016, "alpha": 103.89, "beta": 100.71, "gamma": 91.28}, "sites": [["C", "2i", 0.0313, 0.2486, 0.4212], ["C", "2i", 0.0355, 0.7439, 0.388], ["C", "2i", 0.0767, 0.7426, 0.2867], ["C", "2i", 0.1314, 0.2029, 0.585], ["C", "2i", 0.1656, 0.1967, 0.4902], ["C", "2i", 0.1353, 0.6951, 0.5541], ["C", "2i", 0.1553, 0.6741, 0.0032], ["C", "2i", 0.1667, 0.6933, 0.4593], ["C", "2i", 0.2013, 0.8966, 0.8562], ["C", "2i", 0.2235, 0.965, 0.9663], ["C", "2i", 0.2821, 0.1195, 0.1252], ["C", "2i", 0.2791, 0.1317, 0.0268], ["C", "2i", 0.3277, 0.2588, 0.2206], ["C", "2i", 0.3322, 0.5809, 0.001], ["C", "2i", 0.3792, 0.4957, 0.9104], ["C", "2i", 0.4543, 0.5844, 0.0905], ["H", "2i", 0.057, 0.2436, 0.3471], ["H", "2i", 0.0604, 0.6342, 0.9309], ["H", "2i", 0.0913, 0.7915, 0.8266], ["H", "2i", 0.0859, 0.6468, 0.0609], ["H", "2i", 0.1819, 0.8984, 0.2143], ["H", "2i", 0.1679, 0.0017, 0.819], ["H", "2i", 0.2197, 0.352, 0.227], ["H", "2i", 0.2407, 0.6542, 0.6074], ["H", "2i", 0.2944, 0.1501, 0.4706], ["H", "2i", 0.2834, 0.4902, 0.8406], ["H", "2i", 0.3123, 0.246, 0.002], ["H", "2i", 0.3302, 0.8448, 0.8369], ["H", "2i", 0.346, 0.2018, 0.2852], ["H", "2i", 0.4182, 0.6495, 0.1613], ["H", "2i", 0.4552, 0.3363, 0.2244], ["O", "2i", 0.0415, 0.6124, 0.2167], ["O", "2i", 0.1535, 0.8926, 0.2848], ["N", "2i", 0.1938, 0.8634, 0.0279], ["N", "2i", 0.2313, 0.9549, 0.1249], ["Cl", "2i", 0.2997, 0.141, 0.6724], ["Cl", "2i", 0.3759, 0.6277, 0.4281]], "relaxed_in": "r²SCAN+rVV10", "starting_structure": "a measured one from the Crystallography Open Database"}, "values": {"sites": {"C1": {"Vzz_1e21_V_per_m2": 3.02, "asymmetry": 0.02}, "C2": {"Vzz_1e21_V_per_m2": 1.4, "asymmetry": 0.24}, "C3": {"Vzz_1e21_V_per_m2": 3.5, "asymmetry": 0.61}, "C4": {"Vzz_1e21_V_per_m2": -3.23, "asymmetry": 0.8}, "C5": {"Vzz_1e21_V_per_m2": 2.49, "asymmetry": 0.32}, "C6": {"Vzz_1e21_V_per_m2": 2.29, "asymmetry": 0.34}, "C7": {"Vzz_1e21_V_per_m2": 3.44, "asymmetry": 0.45}, "C8": {"Vzz_1e21_V_per_m2": -3.19, "asymmetry": 0.79}, "C9": {"Vzz_1e21_V_per_m2": 1.0, "asymmetry": 0.38}, "C10": {"Vzz_1e21_V_per_m2": -2.48, "asymmetry": 0.17}, "C11": {"Vzz_1e21_V_per_m2": -1.93, "asymmetry": 0.89}, "C12": {"Vzz_1e21_V_per_m2": 1.04, "asymmetry": 0.45}, "C13": {"Vzz_1e21_V_per_m2": 0.84, "asymmetry": 0.26}, "C14": {"Vzz_1e21_V_per_m2": 2.59, "asymmetry": 0.49}, "C15": {"Vzz_1e21_V_per_m2": 3.04, "asymmetry": 0.08}, "C16": {"Vzz_1e21_V_per_m2": 2.94, "asymmetry": 0.12}, "H1": {"Vzz_1e21_V_per_m2": 2.92, "asymmetry": 0.07, "isotope": "2H", "quadrupole_coupling_size_MHz": 0.202, "highest_NQR_line_MHz": 0.155}, "H2": {"Vzz_1e21_V_per_m2": 2.69, "asymmetry": 0.06, "isotope": "2H", "quadrupole_coupling_size_MHz": 0.186, "highest_NQR_line_MHz": 0.142}, "H3": {"Vzz_1e21_V_per_m2": 2.81, "asymmetry": 0.05, "isotope": "2H", "quadrupole_coupling_size_MHz": 0.194, "highest_NQR_line_MHz": 0.148}, "H4": {"Vzz_1e21_V_per_m2": 2.58, "asymmetry": 0.07, "isotope": "2H", "quadrupole_coupling_size_MHz": 0.179, "highest_NQR_line_MHz": 0.137}, "H5": {"Vzz_1e21_V_per_m2": 1.29, "asymmetry": 0.24, "isotope": "2H", "quadrupole_coupling_size_MHz": 0.089, "highest_NQR_line_MHz": 0.072}, "H6": {"Vzz_1e21_V_per_m2": 2.81, "asymmetry": 0.03, "isotope": "2H", "quadrupole_coupling_size_MHz": 0.194, "highest_NQR_line_MHz": 0.147}, "H7": {"Vzz_1e21_V_per_m2": 2.7, "asymmetry": 0.03, "isotope": "2H", "quadrupole_coupling_size_MHz": 0.187, "highest_NQR_line_MHz": 0.141}, "H8": {"Vzz_1e21_V_per_m2": 2.91, "asymmetry": 0.07, "isotope": "2H", "quadrupole_coupling_size_MHz": 0.201, "highest_NQR_line_MHz": 0.155}, "H9": {"Vzz_1e21_V_per_m2": 2.9, "asymmetry": 0.07, "isotope": "2H", "quadrupole_coupling_size_MHz": 0.2, "highest_NQR_line_MHz": 0.154}, "H10": {"Vzz_1e21_V_per_m2": 2.82, "asymmetry": 0.07, "isotope": "2H", "quadrupole_coupling_size_MHz": 0.195, "highest_NQR_line_MHz": 0.15}, "H11": {"Vzz_1e21_V_per_m2": 3.0, "asymmetry": 0.07, "isotope": "2H", "quadrupole_coupling_size_MHz": 0.207, "highest_NQR_line_MHz": 0.159}, "H12": {"Vzz_1e21_V_per_m2": 2.79, "asymmetry": 0.02, "isotope": "2H", "quadrupole_coupling_size_MHz": 0.193, "highest_NQR_line_MHz": 0.146}, "H13": {"Vzz_1e21_V_per_m2": 2.8, "asymmetry": 0.03, "isotope": "2H", "quadrupole_coupling_size_MHz": 0.194, "highest_NQR_line_MHz": 0.147}, "H14": {"Vzz_1e21_V_per_m2": 2.85, "asymmetry": 0.07, "isotope": "2H", "quadrupole_coupling_size_MHz": 0.197, "highest_NQR_line_MHz": 0.151}, "H15": {"Vzz_1e21_V_per_m2": 2.82, "asymmetry": 0.03, "isotope": "2H", "quadrupole_coupling_size_MHz": 0.195, "highest_NQR_line_MHz": 0.147}, "O1": {"Vzz_1e21_V_per_m2": -14.3, "asymmetry": 0.09, "isotope": "17O", "quadrupole_coupling_size_MHz": 8.86, "highest_NQR_line_MHz": 2.65}, "O2": {"Vzz_1e21_V_per_m2": 11.9, "asymmetry": 0.12, "isotope": "17O", "quadrupole_coupling_size_MHz": 7.34, "highest_NQR_line_MHz": 2.19}, "N1": {"Vzz_1e21_V_per_m2": -7.48, "asymmetry": 0.53, "isotope": "14N", "quadrupole_coupling_size_MHz": 3.7, "highest_NQR_line_MHz": 3.26}, "N2": {"Vzz_1e21_V_per_m2": 8.05, "asymmetry": 0.48, "isotope": "14N", "quadrupole_coupling_size_MHz": 3.98, "highest_NQR_line_MHz": 3.46}, "Cl1": {"Vzz_1e21_V_per_m2": 35.6, "asymmetry": 0.11, "Vzz_axis": "towards a neighbouring C", "isotope": "35Cl", "quadrupole_coupling_size_MHz": 70.3, "highest_NQR_line_MHz": 35.2}, "Cl2": {"Vzz_1e21_V_per_m2": 35.5, "asymmetry": 0.13, "Vzz_axis": "towards a neighbouring C", "isotope": "35Cl", "quadrupole_coupling_size_MHz": 70.1, "highest_NQR_line_MHz": 35.2}}}, "ground_state": {"method": "r²SCAN+rVV10", "program": "dft", "energy_above_hull_meV_per_atom": 269, "magnetic_order": "none"}, "notes_on_the_results": {"notes": ["By Löwdin's projections, Cl1's p orbital along the axis of Vzz holds 1.27 electrons, and the two across it 1.94 each on average; Cl2's p orbital along the axis of Vzz holds 1.27 electrons, and the two across it 1.93 each on average. These counts move charge from anions to cations, so they compare only between sites with like neighbours, and to about 0.03 electron. In our tests such counts followed large changes of a gradient, but not always those of about 10%.", "Where the asymmetry is near 1, Vzz's sign and axis say little."]}, "run_times": {"this_property": ["r²SCAN+rVV10 single point with electric field gradients (74 atoms, 60 k-points): 27 s on 16 vCPUs (AMD EPYC).", "r²SCAN+rVV10 single point (74 atoms, 60 k-points): 69 s on 16 vCPUs (Intel Xeon).", "Together these used 26 vCPU-minutes."]}}